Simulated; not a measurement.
{"formula": "K2CeI4Br2", "space_group": "C2/m", "property": "Bader charges", "method": {"name": "r²SCAN+rVV10, with Bader's analysis of the density", "program": "our DFT code", "known_error": "In our tests on over 100 crystals, our DFT code's and VASP's mean charges of an element differed by 0.01 e in the median, and by about 0.3 e at most, in perchlorates, where our DFT code's match a calculation with all the electrons."}, "notes": ["A Bader charge is not an oxidation state: in a salt it's usually smaller, and in an alloy it also counts how the atoms share the space.", "Our own script averages the atoms' charges, and gives any maximum of the density on a bond between two like atoms of a non-metal or metalloid to those atoms.", "The values leave out spin–orbit coupling.", "The remaining notes are on the crystal's structure and ground state.", "r²SCAN leaves the 4f electron of trivalent Ce at the Fermi level, which can make an insulator a metal. A partly filled 4f shell has several states in r²SCAN, and a calculation can end in one that is up to 0.1 eV per atom above the lowest."], "caution": "The crystal's structure or ground state is in some doubt; see the notes after the results.", "values": {"mean_charges_e": {"K": 0.87, "Ce": 1.91, "I": -0.59, "Br": -0.64}, "mean_basin_volumes_Å3": {"K": 24.9, "Ce": 19.5, "I": 52.1, "Br": 41.9}}, "structure": {"cell": {"a": 13.478, "b": 8.19, "c": 8.204, "beta": 127.03}, "sites": [["K", "4i", 0.2457, 0, 0.7585], ["Ce", "2a", 0, 0, 0], ["I", "8j", 0.0482, 0.2569, 0.3029], ["Br", "4i", 0.249, 0, 0.1613]], "relaxed_in": "r²SCAN+rVV10", "starting_structure": "a calculated one from the Alexandria database"}, "ground_state": {"method": "r²SCAN+rVV10", "program": "our DFT code", "energy_above_hull_meV_per_atom": 60, "magnetic_order": "none"}, "notes_on_the_results": {"notes": ["The remaining notes are on the crystal's structure and ground state.", "At its size, the gap in r²SCAN+rVV10 is typically 20 to 40% too narrow, by our tests, and can be under half the real one.", "Its Ce comes out tetravalent, with no moment, which is doubtful in a compound without N, O, F or Cl: in our tests Ce was trivalent in all 30 such compounds that had a gap and a measured structure, though most of their formulas ask for that. So the real crystal, if it exists, may have moments on Ce, and then a narrower gap or none, whatever the method's usual error."]}, "run_times": {"this_property": ["Our DFT code, r²SCAN+rVV10 single point with Bader charges (9 atoms, 5×5×5 k-mesh): 35 s on 16 vCPUs (Intel Xeon)."]}}